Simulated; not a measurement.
{"series": "surface segregation, as the face changes (dopant: S; crystal: Ge; cover: H)", "what_changes": "the face", "about": "These values are gathered from the members' own records, and the series may have further members that aren't given here. A pair of members is compared in the methods that have both. The methods disagree on it if two put it in opposite orders, each by more than any stated margin, and it's otherwise too close to tell if one is within that margin. Signs are counted likewise. A percentage is null where the mean size is within the margin. Agreement between methods doesn't show that they're right.", "quantities": [{"quantity": "the segregation energy from a deep layer to the lowest site in the outermost layer of the atoms that it replaces, with any cover left in place, in eV", "methods_and_checks": ["Plane-wave PAW DFT on slabs in the DFT code, with no zero-point terms. The structures were relaxed with r²SCAN+rVV10, and any other method is a single point on those. This sort of step missed our check against measurements. Against 6 measured segregation enthalpies on Si(001) and Ge(001), r²SCAN+rVV10 was off by 0.29 eV on average (53% of their mean size), and too low in 4. On the same structures the error was 0.30 eV (53%) in HSE06-D3(BJ), 0.26 eV (47%) in rev-vdW-DF2, 0.28 eV (51%) in RPBE. Of 9 differences over 0.3 eV between those cases, r²SCAN+rVV10 had the right sign in 8, and was off by 0.39 eV (72%) on average. The references are all one laboratory's, from growth that may not have reached equilibrium, and no compound was checked. RPBE has no dispersion term, so can put a state that dispersion binds, as it does a large adsorbed molecule, far too high. The methods' agreement is therefore also counted without it. "], "members": [{"member": "(001)-2×1, in a cell of four dimers", "note": "Its own record lists a doubt.", "r²SCAN+rVV10": -1.12, "HSE06-D3(BJ)": -1.38, "rev-vdW-DF2": -0.94, "RPBE": -1.0}, {"member": "(110)", "note": "Its own record lists a doubt.", "r²SCAN+rVV10": -0.94, "HSE06-D3(BJ)": -1.15, "rev-vdW-DF2": -0.86, "RPBE": -0.99}, {"member": "(111)", "note": "Its own record lists a doubt.", "r²SCAN+rVV10": -0.68, "HSE06-D3(BJ)": -0.69, "rev-vdW-DF2": -0.6, "RPBE": -0.67}], "agreement": {"margin": 0.03, "all methods but RPBE": {"on_each_member's_sign": {"agree": 3, "disagree": 0}, "on_each_pair's_order": {"agree": 3, "disagree": 0}}, "all methods": {"on_each_member's_sign": {"agree": 3, "disagree": 0}, "on_each_pair's_order": {"agree": 2, "disagree": 0, "too_close_to_tell": 1}}, "HSE06-D3(BJ) against r²SCAN+rVV10": {"on_each_member's_sign": {"agree": 3, "disagree": 0}, "on_each_pair's_order": {"agree": 3, "disagree": 0}, "mean_difference": -0.16, "mean_absolute_difference_as_percent_of_the_mean_size": 17.5, "mean_absolute_difference_in_changes_between_members_as_percent_of_their_mean_size": 56.8}, "rev-vdW-DF2 against r²SCAN+rVV10": {"on_each_member's_sign": {"agree": 3, "disagree": 0}, "on_each_pair's_order": {"agree": 3, "disagree": 0}, "mean_difference": 0.113, "mean_absolute_difference_as_percent_of_the_mean_size": 12.4, "mean_absolute_difference_in_changes_between_members_as_percent_of_their_mean_size": 22.7}, "RPBE against r²SCAN+rVV10": {"on_each_member's_sign": {"agree": 3, "disagree": 0}, "on_each_pair's_order": {"agree": 2, "disagree": 0, "too_close_to_tell": 1}, "mean_difference": 0.0267, "mean_absolute_difference_as_percent_of_the_mean_size": 6.6, "mean_absolute_difference_in_changes_between_members_as_percent_of_their_mean_size": 38.6}}}, {"quantity": "the segregation energy from a deep layer to the lowest site in the second outermost layer of the atoms that it replaces, with any cover left in place, in eV", "methods_and_checks": ["Plane-wave PAW DFT on slabs in the DFT code, with no zero-point terms. The structures were relaxed with r²SCAN+rVV10, and any other method is a single point on those. This sort of step missed our check against measurements. Against 6 measured segregation enthalpies on Si(001) and Ge(001), r²SCAN+rVV10 was off by 0.29 eV on average (53% of their mean size), and too low in 4. On the same structures the error was 0.30 eV (53%) in HSE06-D3(BJ), 0.26 eV (47%) in rev-vdW-DF2, 0.28 eV (51%) in RPBE. Of 9 differences over 0.3 eV between those cases, r²SCAN+rVV10 had the right sign in 8, and was off by 0.39 eV (72%) on average. The references are all one laboratory's, from growth that may not have reached equilibrium, and no compound was checked. RPBE has no dispersion term, so can put a state that dispersion binds, as it does a large adsorbed molecule, far too high. The methods' agreement is therefore also counted without it. "], "members": [{"member": "(001)-2×1, in a cell of four dimers", "note": "Its own record lists a doubt.", "r²SCAN+rVV10": -0.45, "HSE06-D3(BJ)": -0.66, "rev-vdW-DF2": -0.34, "RPBE": -0.38}, {"member": "(110)", "note": "Its own record lists a doubt.", "r²SCAN+rVV10": -0.45, "HSE06-D3(BJ)": -0.57, "rev-vdW-DF2": -0.5, "RPBE": -0.7}, {"member": "(111)", "note": "Its own record lists a doubt.", "r²SCAN+rVV10": -0.57, "HSE06-D3(BJ)": -0.56, "rev-vdW-DF2": -0.55, "RPBE": -0.62}], "agreement": {"margin": 0.03, "all methods but RPBE": {"on_each_member's_sign": {"agree": 3, "disagree": 0}, "on_each_pair's_order": {"agree": 0, "disagree": 2, "too_close_to_tell": 1}}, "all methods": {"on_each_member's_sign": {"agree": 3, "disagree": 0}, "on_each_pair's_order": {"agree": 0, "disagree": 3}}, "HSE06-D3(BJ) against r²SCAN+rVV10": {"on_each_member's_sign": {"agree": 3, "disagree": 0}, "on_each_pair's_order": {"agree": 0, "disagree": 1, "too_close_to_tell": 2}, "mean_difference": -0.107, "mean_absolute_difference_as_percent_of_the_mean_size": 23.1, "mean_absolute_difference_in_changes_between_members_as_percent_of_their_mean_size": 183.3}, "rev-vdW-DF2 against r²SCAN+rVV10": {"on_each_member's_sign": {"agree": 3, "disagree": 0}, "on_each_pair's_order": {"agree": 2, "disagree": 0, "too_close_to_tell": 1}, "mean_difference": 0.0267, "mean_absolute_difference_as_percent_of_the_mean_size": 12.2, "mean_absolute_difference_in_changes_between_members_as_percent_of_their_mean_size": 133.3}, "RPBE against r²SCAN+rVV10": {"on_each_member's_sign": {"agree": 3, "disagree": 0}, "on_each_pair's_order": {"agree": 1, "disagree": 1, "too_close_to_tell": 1}, "mean_difference": -0.0767, "mean_absolute_difference_as_percent_of_the_mean_size": 25.2, "mean_absolute_difference_in_changes_between_members_as_percent_of_their_mean_size": 266.7}}}, {"quantity": "the segregation energy from a deep layer to a bare top site, whose covering atom goes to the gas as half a molecule, in eV", "methods_and_checks": ["Plane-wave PAW DFT on slabs in the DFT code, with no zero-point terms. The structures were relaxed with r²SCAN+rVV10, and any other method is a single point on those. This sort of step missed our check against measurements. Against 6 measured segregation enthalpies on Si(001) and Ge(001), r²SCAN+rVV10 was off by 0.29 eV on average (53% of their mean size), and too low in 4. On the same structures the error was 0.30 eV (53%) in HSE06-D3(BJ), 0.26 eV (47%) in rev-vdW-DF2, 0.28 eV (51%) in RPBE. Of 9 differences over 0.3 eV between those cases, r²SCAN+rVV10 had the right sign in 8, and was off by 0.39 eV (72%) on average. The references are all one laboratory's, from growth that may not have reached equilibrium, and no compound was checked. RPBE has no dispersion term, so can put a state that dispersion binds, as it does a large adsorbed molecule, far too high. The methods' agreement is therefore also counted without it. "], "members": [{"member": "(001)-2×1, in a cell of four dimers", "note": "Its own record lists a doubt. The program warned of one of its states in HSE06-D3(BJ).", "r²SCAN+rVV10": -1.31, "HSE06-D3(BJ)": -1.39, "rev-vdW-DF2": -1.17, "RPBE": -1.28}, {"member": "(110)", "note": "Its own record lists a doubt. The program warned of one of its states in HSE06-D3(BJ).", "r²SCAN+rVV10": -1.21, "HSE06-D3(BJ)": -1.31, "rev-vdW-DF2": -1.0, "RPBE": -1.11}, {"member": "(111)", "note": "Its own record lists a doubt.", "r²SCAN+rVV10": -1.26, "HSE06-D3(BJ)": -1.16, "rev-vdW-DF2": -1.19, "RPBE": -1.38}], "agreement": {"margin": 0.03, "all methods but RPBE": {"on_each_member's_sign": {"agree": 3, "disagree": 0}, "on_each_pair's_order": {"agree": 1, "disagree": 1, "too_close_to_tell": 1}}, "all methods": {"on_each_member's_sign": {"agree": 3, "disagree": 0}, "on_each_pair's_order": {"agree": 1, "disagree": 2}}, "HSE06-D3(BJ) against r²SCAN+rVV10": {"on_each_member's_sign": {"agree": 3, "disagree": 0}, "on_each_pair's_order": {"agree": 2, "disagree": 1}, "mean_difference": -0.0267, "mean_absolute_difference_as_percent_of_the_mean_size": 7.4, "mean_absolute_difference_in_changes_between_members_as_percent_of_their_mean_size": 200.0}, "rev-vdW-DF2 against r²SCAN+rVV10": {"on_each_member's_sign": {"agree": 3, "disagree": 0}, "on_each_pair's_order": {"agree": 2, "disagree": 0, "too_close_to_tell": 1}, "mean_difference": 0.14, "mean_absolute_difference_as_percent_of_the_mean_size": 11.1, "mean_absolute_difference_in_changes_between_members_as_percent_of_their_mean_size": 140.0}, "RPBE against r²SCAN+rVV10": {"on_each_member's_sign": {"agree": 3, "disagree": 0}, "on_each_pair's_order": {"agree": 2, "disagree": 1}, "mean_difference": 0.00333, "mean_absolute_difference_as_percent_of_the_mean_size": 6.6, "mean_absolute_difference_in_changes_between_members_as_percent_of_their_mean_size": 220.0}}}]}